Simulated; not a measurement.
{"formula": "LaPdZn2", "space_group": "Cmcm", "property": "Bader charges", "method": {"name": "r²SCAN, with Bader's analysis of the density", "program": "our DFT code", "known_error": "In our tests on over 100 crystals, our DFT code's and VASP's mean charges of an element differed by 0.01 e in the median, and by about 0.3 e at most, in perchlorates, where our DFT code's match a calculation with all the electrons."}, "notes": ["A Bader charge is not an oxidation state: in a salt it's usually smaller, and in an alloy it also counts how the atoms share the space.", "Our own script averages the atoms' charges, and gives any maximum of the density on a bond between two like atoms of a non-metal or metalloid to those atoms.", "Electrons between the atoms, as in an electride, count as an atom's unless the density has a maximum there."], "values": {"mean_charges_e": {"La": 1.42, "Pd": -1.04, "Zn": -0.19}, "mean_basin_volumes_Å3": {"La": 22.2, "Pd": 21.6, "Zn": 17.9}}, "structure": {"cell": {"a": 4.358, "b": 9.969, "c": 7.329}, "sites": [["La", "4c", 0, 0.07, 0.25], ["Pd", "4c", 0, 0.7882, 0.25], ["Zn", "8f", 0, 0.3553, 0.0593]], "relaxed_in": "r²SCAN", "starting_structure": "a calculated one from the Open Quantum Materials Database"}, "ground_state": {"method": "r²SCAN", "program": "our DFT code", "energy_above_hull_meV_per_atom": 0, "magnetic_order": "none"}, "run_times": {"this_property": ["Our DFT code, r²SCAN single point with Bader charges (8 atoms, 600 k-points): 35 s on 4 vCPUs (AMD EPYC)."]}}